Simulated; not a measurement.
{"formula": "Ti8WBi2", "space_group": "C2/m", "property": "a calculation that gave no result", "of": {"calculation": "magnetocrystalline anisotropy", "settings": {"functional": "r2SCAN", "self-consistent": false}}, "method": {"name": "magnetocrystalline anisotropy, for the crystal as relaxed in r²SCAN", "program": "dft"}, "notes": ["The remaining notes are on the crystal's structure and ground state.", "r²SCAN can give a metal moments that are too large, or that the real one lacks, and can choose the wrong order."], "caution": "The crystal's structure or ground state is in some doubt; see the notes after the results.", "structure": {"cell": {"a": 14.632, "b": 4.707, "c": 6.384, "beta": 110.39}, "sites": [["Ti", "4i", 0.1033, 0, 0.412], ["Ti", "4i", 0.1479, 0, 0.8981], ["Ti", "4i", 0.338, 0, 0.8299], ["Ti", "4i", 0.4942, 0, 0.2465], ["W", "2a", 0, 0, 0], ["Bi", "4i", 0.3088, 0, 0.3279]], "relaxed_in": "r²SCAN", "starting_structure": "a calculated one from the Alexandria database"}, "ground_state": {"method": "r²SCAN", "program": "dft", "energy_above_hull_meV_per_atom": 98, "magnetic_order": "antiferromagnetic"}, "notes_on_the_results": {"notes": ["The anisotropy is not settled, since the spins' response to spin–orbit coupling could not be solved.", "The remaining notes are on the crystal's structure and ground state.", "Started from a learned potential's guess instead, DFT relaxes the crystal into another form, with space group Immm and 19.02 Å³ per atom, which is 4 meV per atom lower."]}, "run_times": {"this_calculation": ["r²SCAN single point with force-theorem magnetic anisotropy, stopped by an error (11 atoms, 243 k-points, spin-polarised): 4.3 min on 16 vCPUs (Intel Xeon)."]}}